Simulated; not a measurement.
{"subject": "Diffusion of one Na adatom on Au(100)", "series": ["Adatoms on Au(100), in which the adatom changes", "Na adatoms on metals' fcc (100) faces, in which the substrate's metal changes"], "substrate": "The cell has Au₈₀ and one adatom, in 11.60 × 11.60 Å at 90°, and is 23.7 Å high. It was cut from the fcc crystal (a = 4.101 Å in r²SCAN+rVV10), with close-packed rows along x, and its lowest 32 atoms are held. The clean slab was relaxed in each semilocal method, also from one random shake, which found nothing lower by over 0.02 eV. No other reconstruction was tried, whatever the real face does.", "method": {"r²SCAN+rVV10": "Plane-wave PAW in the DFT code, with a cutoff of 450 eV (the middle of a smooth one), 3 × 3 k-points centred on Γ, Gaussian smearing of 0.15 eV extrapolated to zero, and a dipole correction. Sites and saddles were run without spin, unless a test of each found a lower magnetic state. Each site and saddle is converged to 0.03 eV/Å on DFT's own forces, and each saddle's DFT curvature along its path is negative or nearly zero, unless a doubt says otherwise. Forces had an SCF tolerance of 1e-6 eV an atom, which is looser than the default. Each energy had the default, and the program's search for lower electronic states.", "PBEsol": "Converged in the same way at its own lattice constant (-0.4%), with a cutoff of 420 eV. Its points began at r²SCAN+rVV10's, and it had no search of its own for other sites or paths.", "RPBE": "Converged in the same way at its own lattice constant (+2.4%), with a cutoff of 420 eV. Its points began at r²SCAN+rVV10's, and it had no search of its own for other sites or paths.", "search": "The learned potential PET-MAD-S v1.6.0, corrected to this case's 17 r²SCAN+rVV10 points, proposed the structures. From 5 unlike places it found 1 site and traced 1 path between sites, and 2 exchanges with one surface atom, of which DFT followed the lowest if it came within about 0.6 eV of the hops. Every energy here is DFT's, but which sites a saddle joins, and the stability of each point in other directions, rest on that corrected potential.", "left_out": "The energies have no zero-point or thermal part, and no spin–orbit coupling. The cell is neutral, and the surface has no defects but those named."}, "known_errors": ["Against 87 measured barriers on flat faces, mostly of metals, r²SCAN+rVV10's median error is 26% (0.08 eV), more often too high than too low, which misses our mark of 20%. Between cases that share an adatom or a substrate and differ by over 0.1 eV, it has the right order in 169 of 186 pairs, with a mean error of 47% of the mean difference. The measurements have errors too, and those of different laboratories sometimes differ severalfold. On the 67 that all three have, the median errors are 25% in r²SCAN+rVV10, 26% in PBEsol and 19% in RPBE.", "Against 26 measured adsorption energies of metal atoms, nearly all on metals, r²SCAN+rVV10's median error is 26% (0.53 eV; always guessing the measured median gives 15%), and it binds too strongly in 21. That misses our mark of 10%.", "A harder search from other starts, begun on another potential, was made for 24 random cases of this sort. It changed none of 31 barriers by over 0.03 eV, and 2 more had a value in only one of the searches. Rearranged structures are only met by chance, and it met one over 0.1 eV below the usual search's lowest in 1 of those cases. In one its lowest site was 1.6 eV (20%) higher.", "In 15 random cases on flat metals, two more layers with a finer k-mesh and more vacuum changed barriers by a mean of 0.01 eV (2% of their mean size) and at most 0.03 eV, and adsorption energies by a mean of 0.04 eV (1% or less of their mean size) and at most 0.14 eV. In 1 case the larger cell gave no barrier. In one more the two cells' lowest sites were unlike structures, 2.8 eV apart.", "In 11 random cases on flat metals, a wider cell changed barriers by a mean of 0.01 eV (3% of their mean size) and at most 0.07 eV, and adsorption energies by a mean of 0.04 eV (1% of their mean size) and at most 0.11 eV. In one more the two cells' lowest sites were unlike structures, 1.1 eV apart."], "meanings": "An adsorption energy is from the clean slab and the free atom, and is negative where the atom binds. A barrier for hopping is the highest saddle on the lowest route that was found from the adatom's lowest site to a copy of it, less that site's energy. A structure counts as rearranged, and not as a site, if an atom of the slab has left its place, or if the adatom lies over 2 Å below where it would touch the slab from above (by covalent radii). In an exchange the adatom takes a surface atom's place, and that atom becomes the adatom. Its barrier also counts from the lowest site.", "energies_eV": {"barrier for hopping, in the easiest direction": {"r²SCAN+rVV10": 0.195, "PBEsol": 0.191, "RPBE": 0.19}, "barrier for exchange with a surface atom": {"r²SCAN+rVV10": 0.746, "PBEsol": 0.809, "RPBE": 0.438}, "adsorption energy": {"r²SCAN+rVV10": -2.609, "PBEsol": -2.538, "RPBE": -2.13}}, "agreement_between_methods": ["The barrier for hopping spans 0.005 eV among these 3 methods, or 3% of their mean size.", "The adsorption energy spans 0.479 eV among these 3 methods, or 20% of their mean size.", "Of the easiest hop and exchange, the easiest hop is lower in r²SCAN+rVV10, PBEsol and RPBE.", "They agree on the sign of each energy that more than one of them gives."], "rates_per_second": {"about": "At 25, 100, 250 and 400 °C, for crossing one copy of that saddle from the site that its barrier counts from, by transition-state theory with no tunnelling or recrossing. Every method takes r²SCAN+rVV10's prefactors, which treat the adatom alone, on a held slab, as a quantum harmonic oscillator. The prefactors haven't been checked against measurements, and an error of 0.1 eV in a barrier changes a rate 49-fold at 25 °C and 5.6-fold at 400 °C.", "hopping, in the easiest direction": {"prefactor": "2.7e12, 2.6e12, 2.6e12, 2.6e12 (from vibrations of 2.8, 2.8 and 5.2 THz at the site, and 2.8 and 5.6 THz across the saddle)", "r²SCAN+rVV10": "1.3e9, 6.2e9, 3.5e10, 9.2e10", "PBEsol": "1.6e9, 7.0e9, 3.8e10, 9.8e10", "RPBE": "1.6e9, 7.2e9, 3.9e10, 1.0e11", "fastest_over_slowest": "1.2, 1.2, 1.1, 1.1"}, "exchange with a surface atom": {"prefactor": "2.7e12, 2.6e12, 2.6e12, 2.6e12 (assumed to be that for hopping in the easiest direction, so these rates may be tenfold off or more)", "r²SCAN+rVV10": "6.5e-1, 2.2e2, 1.7e5, 6.9e6", "PBEsol": "5.6e-2, 3.1e1, 4.3e4, 2.3e6", "RPBE": "1.0e5, 3.2e6, 1.6e8, 1.4e9", "fastest_over_slowest": "1.9e6, 1.0e5, 3.8e3, 6.0e2"}}, "routes_in_r²SCAN+rVV10": {"barrier for hopping, in the easiest direction": "Routes of this height span the whole plane. On the corrected potential one of them has 1 move, of 2.9 Å, and advances by (-2.9, 0.0) Å.", "barrier for exchange with a surface atom": "On the corrected potential the Au atom that is pushed out ends 4.4 Å from where the adatom was."}, "sites_and_saddles_in_r²SCAN+rVV10": {"lowest site": {"place": "a fourfold hollow", "nearest_neighbours_A": "4 Au at 2.99", "height_over_the_clean_slab's_outermost_atom_A": 2.18, "most_displaced_atom_of_the_slab": "Au, by 0.02 Å", "adatom's_Bader_charge_e": 0.86, "adatom's_Hirshfeld_moment_muB": 0.0, "change_in_the_work_function_eV": -1.05, "atoms_around_the_adatom_A": "Na 0.00 0.00 0.00; Au 1.45 -1.45 -2.17; Au -1.46 -1.45 -2.17; Au 1.45 1.46 -2.17; Au -1.46 1.46 -2.17; Au 0.00 0.00 -4.23"}, "saddle of the hop": {"energy_over_the_lowest_site_eV": 0.195, "place": "a bridge", "nearest_neighbours_A": "1 Au at 2.83, 1 Au at 2.84", "height_over_the_clean_slab's_outermost_atom_A": 2.39, "most_displaced_atom_of_the_slab": "Au, by 0.04 Å", "adatom's_Bader_charge_e": 0.87, "adatom's_Hirshfeld_moment_muB": 0.0, "change_in_the_work_function_eV": -1.26, "adatom's_rough_share_of_the_motion_along_the_path": 0.98, "atoms_around_the_adatom_A": "Na 0.00 0.00 0.00; Au 1.47 0.00 -2.42; Au -1.48 0.00 -2.42; Au 1.44 2.87 -2.37; Au 1.44 -2.88 -2.37; Au -1.45 2.87 -2.37; Au -1.45 -2.88 -2.37"}, "saddle of the exchange": {"energy_over_the_lowest_site_eV": 0.746, "nearest_neighbours_A": "3 Au at 2.92, 1 Au at 3.25", "height_over_the_clean_slab's_outermost_atom_A": 1.76, "most_displaced_atom_of_the_slab": "Au, by 1.81 Å, with its neighbours 2 Au at 2.63, 1 Au at 2.79, 1 Au at 2.91, 1 Na at 2.92 Å", "adatom's_Bader_charge_e": 0.85, "adatom's_Hirshfeld_moment_muB": 0.0, "change_in_the_work_function_eV": -0.65, "adatom's_rough_share_of_the_motion_along_the_path": 0.2, "atoms_around_the_adatom_A": "Na 0.00 0.00 0.00; Au 2.07 -0.96 -1.82; Au -0.96 2.07 -1.82; Au -1.98 -1.99 -0.80; Au 1.94 1.94 -1.75; Au 0.46 0.46 -3.68"}, "end of the exchange": {"nearest_neighbours_A": "1 Au at 2.84, 2 Au at 2.96, 1 Au at 3.14, 1 Au at 3.25, 1 Au at 3.26, 2 Au at 3.30", "height_over_the_clean_slab's_outermost_atom_A": 0.7, "most_displaced_atom_of_the_slab": "Au, by 2.90 Å, with its neighbours 1 Au at 2.66, 2 Au at 2.72, 1 Na at 2.84 Å", "place": "in the place of the atom that it pushed out", "adatom's_Bader_charge_e": 0.84, "adatom's_Hirshfeld_moment_muB": 0.0, "change_in_the_work_function_eV": -0.26, "atoms_around_the_adatom_A": "Na 0.00 0.00 0.00; Au -1.87 -1.87 1.01; Au -0.21 2.85 -0.77; Au 2.85 -0.21 -0.77; Au 1.21 1.20 -2.64; Au -3.18 -0.17 -0.65; Au -0.17 -3.18 -0.65; Au -1.61 1.17 -2.63; Au 1.17 -1.61 -2.63; Au -1.66 -1.66 -2.64; Au 2.68 2.67 -0.72; Au -3.09 2.67 -0.71; Au 2.68 -3.09 -0.71"}}, "clean_surface": {"work_function_eV": {"r²SCAN+rVV10": 5.12, "PBEsol": 5.16, "RPBE": 4.89}, "top_layer's_d_band_centre_from_the_Fermi_level_eV": {"r²SCAN+rVV10": {"Au": -3.55}}}, "free_atom": {"moment_muB": {"r²SCAN+rVV10": 1.0, "PBEsol": 1.0, "RPBE": 1.0}}, "run_times": ["r²SCAN+rVV10 relaxation of a bulk metal in the DFT code (1 atoms): 8 s on 8 vCPUs (AMD EPYC).", "r²SCAN+rVV10 relaxation of a clean slab (80 atoms): 464 s on 16 vCPUs (AMD EPYC).", "search for sites and paths on the learned potential PET-MAD-S v1.6.0 (81 atoms): 121 s on 8 vCPUs (Intel Xeon).", "r²SCAN+rVV10 single points that steer the search in the DFT code, 3 runs (81 atoms): 13 to 31 s each on one H100.", "search for sites and paths on the learned potential PET-MAD-S v1.6.0, corrected to the DFT points so far, 2 runs (81 atoms): 257 to 258 s each on 8 vCPUs (Intel Xeon).", "r²SCAN+rVV10 points that settle a minimum, and its search for lower states, in the DFT code, 2 runs (81 atoms): 43 to 47 s each on one H100.", "r²SCAN+rVV10 points that settle a saddle, and its search for lower states, in the DFT code, 2 runs (81 atoms): 56 to 68 s each on one H100.", "r²SCAN+rVV10 single point of a clean slab, with the search for lower states, in the DFT code (80 atoms): 709 s on 16 vCPUs (Intel Xeon).", "r²SCAN+rVV10 states of a free atom in the DFT code (1 atoms): 26 s on 8 vCPUs (AMD EPYC).", "r²SCAN+rVV10 single points for the adatom's vibrations in the DFT code, 2 runs (81 atoms): 25 to 51 s each on one H100.", "PBEsol relaxation of a bulk metal in the DFT code (1 atoms): 7 s on 8 vCPUs (AMD EPYC).", "PBEsol relaxation of a clean slab, 2 runs (80 atoms): 29 to 380 s each on 16 vCPUs (AMD EPYC, Intel Xeon).", "PBEsol single point of a clean slab, with the search for lower states, in the DFT code (80 atoms): 315 s on 16 vCPUs (Intel Xeon).", "PBEsol states of a free atom in the DFT code (1 atoms): 9 s on 8 vCPUs (AMD EPYC).", "PBEsol points that settle a minimum, and its search for lower states, in the DFT code (81 atoms): 35 s on one H100.", "PBEsol points that settle a saddle, and its search for lower states, in the DFT code, 2 runs (81 atoms): 28 to 44 s each on one H100.", "RPBE relaxation of a bulk metal in the DFT code (1 atoms): 7 s on 8 vCPUs (AMD EPYC).", "RPBE relaxation of a clean slab, 2 runs (80 atoms): 28 to 1,158 s each on 16 vCPUs (AMD EPYC, Intel Xeon).", "RPBE single point of a clean slab, with the search for lower states, in the DFT code (80 atoms): 595 s on 16 vCPUs (Intel Xeon).", "RPBE states of a free atom in the DFT code (1 atoms): 10 s on 8 vCPUs (AMD EPYC).", "RPBE points that settle a minimum, and its search for lower states, in the DFT code (81 atoms): 42 s on one H100.", "RPBE points that settle a saddle, and its search for lower states, in the DFT code, 2 runs (81 atoms): 39 to 49 s each on one H100."]}